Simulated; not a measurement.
{"formula": "Y2Ni4GeAs3", "space_group": "P-4m2", "property": "optical response and colour of a metal", "method": {"name": "r²SCAN", "program": "dft", "known_error": "In our tests on 21 metals, its reflectance near 633 nm missed the measured one by 4 percentage points in the median, but by 19 to 28 in copper, TiN and AuAl₂, and in an earlier test by 38 in VN."}, "notes": ["The spectrum is that of independent particles, without local fields or spin–orbit coupling. The free electrons' damping isn't calculated, but taken as 0.1 eV. The transitions between bands are smeared by 0.1 eV, and their lifetimes, which would smooth peaks and dips, are left out.", "A reflectance is a flat surface's at normal incidence, and the colour is that of its mirror reflection in daylight. They and ε are means over polarisations. The film is free-standing and has that mean ε, and the sunlight is AM1.5G. The sphere is far smaller than the wavelength, and a value for a range is a mean over photon energy.", "The lowest plasmon is taken as the first energy at which ε₁ rises through zero with an ε₂ under 2, or under 5 if that zero is sharp. The strongest peak of energy loss can lie far higher. Over 8 eV ε₁ often grazes zero, so the plasmon can be many eV wide, and another zero could have counted. Its energy hasn't been tested against measurement."], "structure": {"cell": {"a": 4.055, "c": 9.583}, "sites": [["Y", "2g", 0, 0.5, 0.2462], ["Ni", "1a", 0, 0, 0], ["Ni", "1b", 0.5, 0.5, 0], ["Ni", "2g", 0, 0.5, 0.6266], ["Ge", "1c", 0.5, 0.5, 0.5], ["As", "1d", 0, 0, 0.5], ["As", "2g", 0, 0.5, 0.8684]], "relaxed_in": "r²SCAN", "starting_structure": "a calculated one from the Alexandria database"}, "values": {"unscreened_plasma_energy_of_free_electrons_eV": 3.77, "least_unscreened_plasma_energy_over_polarisations_eV": 2.93, "polarisation_of_plasmon_and_onset": "across c", "lowest_plasmon_eV": 17.92, "interband_onset_eV": null, "reflectance_percent": {"450 nm": 46, "550 nm": 48, "633 nm": 48, "650 nm": 48}, "permittivity_at_633_nm": {"ε1": 2.3, "ε2": 16}, "interband_ε2": {"0.5 eV": 59, "0.75 eV": 39, "1 eV": 26, "1.25 eV": 18, "1.5 eV": 16, "2 eV": 16, "3 eV": 11, "5 eV": 9.0}, "colour_CIELAB": {"L*": 75, "a*": 0, "b*": 2, "C*": 2}, "sunlight_absorbed_by_an_opaque_piece_percent": 45, "daylight_through_a_10_nm_film_percent": 29, "width_of_hyperbolic_range_eV": 0.0, "absorption_of_a_small_sphere_in_water_um2_per_um3": {"400 to 700 nm": 17, "700 to 1350 nm": 7.6}, "mean_interband_ε2_from_800_to_2500_nm": 29}, "ground_state": {"method": "r²SCAN", "program": "dft", "energy_above_hull_meV_per_atom": 57, "magnetic_order": "none"}, "notes_on_the_results": {"notes": ["The free electrons' plasma energy is 3.77 eV (4.1 across c and 2.9 along c). The plasmon is given for light polarised across c, where the crystal conducts best. That polarisation's ε₁ first rises through zero at 1.58 eV, but with an ε₂ of 16 that is too damped to count as a plasmon. The lowest zero that is sharp, or has little loss, is the plasmon at 17.92 eV.", "Up to 8 eV, the mean ε₂ of the transitions between bands has local peaks of 11 at 4.5 eV and 9.7 at 6.7 eV. For light polarised across c, the ε₂ of the transitions between bands is already over 1 at 0.3 eV, the lowest energy that is looked at, so no onset is given. A clear window, in which it stays under 1 just above the plasmon, is looked for only where the plasmon lies under 5 eV.", "At 633 nm, depending on the polarisation, it reflects 50% across c and 44% along c, a contrast of 6 points.", "The absorption of a small sphere of it in water has no strong, clear peak between 0.5 and 5 eV, but rises to 52 μm² per μm³ by 5 eV. The sphere's plasmon needs ε₁ near −3.5 and a small ε₂.", "From 4.64 eV to 4.98 eV, ε₁ is negative for one polarisation and positive for another, and that is the widest of several such stretches. But to count as hyperbolic it has to be larger in size than ε₂ in both, and no such range is 0.05 eV wide. Within that stretch it comes nearest at 4.72 eV, where ε is −0.31 + 10i across c and 0.79 + 9.1i along c."]}, "run_times": {"this_property": ["r²SCAN single point with independent-particle optics (10 atoms, 384 k-points, 192-point k-mesh for the optics, 156 bands, k·p interpolation between the k-points): 2.1 min on 4 vCPUs (Intel Xeon)."]}}